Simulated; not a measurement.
{"formula": "BaSi7N10", "space_group": "Pc", "property": "point defect", "of": {"defect": "interstitial H"}, "method": {"name": "HSE06 supercell at one k-point, with the atoms held where r²SCAN left them after a search in PBEsol, and corrected for its size", "program": "VASP 6.6.1, with our DFT code for the band gap and the permittivities, and pydefect 0.10.1 for the correction", "known_error": "Hydrogen's levels were 0.09 eV from measured ones on average in eight semiconductors, though in wide gaps it came out deep where a shallow state is also seen."}, "notes": ["Charges from +1 to −1 were calculated, in a supercell of 72 atoms whose images lie 9.6 Å apart. There, at one mean-value k-point, away from Γ, VASP relaxed eleven defect structures with PBEsol, and then, with r²SCAN, the best at each charge that the defect held. A relaxation stops, often at its first step in the second functional, once it is predicted to gain under 4 meV more in the first or 8 meV in the second, and that gain is counted. One that runs out of steps may have up to 50 meV left. The size correction (after Kumagai and Oba) uses a static permittivity of 10.6 to 13.8 by axis.", "Only its likeliest places were calculated, so a lower one may have been missed. Only the nearest neighbours are listed, so longer bonds may be left out.", "The remaining notes are on the crystal's structure and ground state.", "The gap in r²SCAN is typically 20 to 30% too narrow, by our tests."], "caution": "Some of these results are doubtful; see the notes after them.", "values": {"host_band_gap_eV": 5.27, "stable_charges": [1, -1], "transition_levels": [{"charges": "+1/-1", "above_valence_band_eV": 3.11, "below_conduction_band_eV": 2.16}]}, "structure": {"cell": {"a": 6.873, "b": 6.718, "c": 9.626, "beta": 106.22}, "sites": [["Ba", "2a", 0.0003, 0.0947, 0.0009], ["Si", "2a", 0.1103, 0.3759, 0.3648], ["Si", "2a", 0.2932, 0.3655, 0.6798], ["Si", "2a", 0.4202, 0.0269, 0.3442], ["Si", "2a", 0.476, 0.3713, 0.9851], ["Si", "2a", 0.603, 0.0276, 0.6563], ["Si", "2a", 0.6635, 0.3814, 0.2888], ["Si", "2a", 0.8508, 0.3939, 0.5996], ["N", "2a", 0.0718, 0.3885, 0.5407], ["N", "2a", 0.2154, 0.159, 0.3417], ["N", "2a", 0.2559, 0.4156, 0.8487], ["N", "2a", 0.3913, 0.1324, 0.6963], ["N", "2a", 0.4616, 0.4629, 0.1487], ["N", "2a", 0.5137, 0.1171, 0.0003], ["N", "2a", 0.6379, 0.1307, 0.307], ["N", "2a", 0.6744, 0.4996, 0.9486], ["N", "2a", 0.8009, 0.1678, 0.6546], ["N", "2a", 0.881, 0.4223, 0.2352]], "relaxed_in": "r²SCAN", "starting_structure": "a calculated one from the Materials Project"}, "ground_state": {"method": "r²SCAN", "program": "our DFT code", "energy_above_hull_meV_per_atom": 0, "magnetic_order": "none"}, "notes_on_the_results": {"notes": ["VASP then ran HSE06 on three of the defect's structures and on the perfect cell, with the atoms held. Those are the states that were stable in r²SCAN or might become so, and the hybrid hasn't tested any other charge. The valence-band top is the perfect cell's highest level, moved by r²SCAN's step from its k-point to the true top, and the gap of 5.3 eV is HSE06's by our DFT code.", "As the Fermi level rises through the gap, the defect's charge goes from +1 to −1. (+1/−1) lies 3.11 eV above the valence-band top and 2.16 eV below the conduction-band bottom. It takes more than one electron at once (negative U), and there the charge 0 lies 1.16 eV higher.", "Counting from the valence-band top, the study from r²SCAN's energies, in the same gap, has (+1/−1) at 3.08 eV.", "At a charge of +1, it has 1 N at 1.05 Å. At a charge of −1, it has 2 Si at 1.64 to 1.73 Å.", "HSE06 often makes so wide a gap too narrow, by a few tenths of an eV or, in the widest, by over 2 eV, so levels may lie further from one edge or both than is given, and one just inside the true gap may be missed."]}, "run_times": {"this_property": ["Our DFT code, r²SCAN single point (36 atoms, 24 k-points): 26 s on 4 vCPUs (AMD EPYC).", "Our DFT code, HSE06 single point with band energies (36 atoms, 12 k-points, bands at 1 k-point): 98 s on 16 vCPUs (AMD EPYC).", "Our DFT code, r²SCAN single point with band energies (36 atoms, 48 k-points, bands at 4 k-points): 15 s on 16 vCPUs (AMD EPYC).", "Our DFT code, r²SCAN DFPT Γ-point phonons, permittivity and Born charges with their ground state (36 atoms, 24 k-points, further k-points of its own for the field's response): 1.8 min on 16 vCPUs (AMD EPYC).", "pydefect, finite-size charge corrections, 13 runs: 2 to 5 s each on 4 vCPUs, summing to 39 s.", "Its runs, timed or not, include those on the perfect crystal, and the semilocal search for the defect's structures."]}}